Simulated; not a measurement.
{"series": "Core levels after a step on several surfaces: first NH₂ is adsorbed alone; and in this step it breaks at its N–H bond", "what_changes": "the surface", "about": "These values are gathered from the members' own records, and the series may have further members that aren't given here. A pair of members is compared in the methods that have both. The methods disagree on it if two put it in opposite orders, each by more than any stated margin, and it's otherwise too close to tell if one is within that margin. Signs are counted likewise. A percentage is null where the mean size is within the margin. Agreement between methods doesn't show that they're right.", "quantities": [{"quantity": "N 1s binding energy from the Fermi level, in eV", "methods_and_checks": ["Plane-wave PAW DFT in VASP 6.6.1, as the difference of total energies with and without a core hole, corrected on a surface for the hole's periodic images. Each functional takes the same structure, which r²SCAN+rVV10 in our DFT code relaxed, mostly from a learned potential's proposal. Each element's binding energies are tied to one measured line, so the functionals' agreement on their size shows little, and it's their changes between members that test them. The runs have a frozen core, and on our test molecules r²SCAN's 2p shifts of Al, Si, P and S were on average 6 to 7% larger than all-electron PySCF's, by up to 0.6 eV, and some metals' were off by as large a share or more. A small shift whose initial- and final-state parts nearly cancel can be off by a larger one. A member with unlike atoms of an element gives the sort that its note names. Unless the quantity names an element, that atom can be of another element from one member to the next, as the one that binds comes first. Outside metals each face has its own zero, its vacuum level, so a change of binding energy between faces includes that of their potentials, and spectra wouldn't show it as it stands. Members can differ in their site and coverage, and their own records have the known errors."], "members": [{"member": "bare Al(111)", "note": "1s of N in NH, bonded to H, and to 3 Al of the surface; its sort is unchecked against measurements", "r²SCAN": 397.48, "RPBE": 397.48, "PBEsol": 397.65}, {"member": "bare Cu(111)", "note": "1s of N in NH, bonded to H, and to 3 Cu of the surface; its own record has a doubt", "r²SCAN": 396.31, "RPBE": 396.45, "PBEsol": 396.63}, {"member": "bare Ir(111)", "note": "1s of N in NH, bonded to H, and to 3 Ir of the surface; its own record has a doubt", "r²SCAN": 398.13, "RPBE": 398.24, "PBEsol": 398.4}, {"member": "bare Mo(110)", "note": "1s of N in NH, bonded to H, and to 3 Mo of the surface", "r²SCAN": 397.25, "RPBE": 397.33, "PBEsol": 397.48}, {"member": "bare Pt(111)", "note": "1s of N in NH, bonded to H, and to 3 Pt of the surface; its own record has a doubt", "r²SCAN": 398.04, "RPBE": 398.14, "PBEsol": 398.3}, {"member": "bare Rh(111)", "note": "1s of N in NH, bonded to H, and to 3 Rh of the surface", "r²SCAN": 397.58, "RPBE": 397.69, "PBEsol": 397.86}, {"member": "bare Ru(0001)", "note": "1s of N in NH, bonded to H, and to 3 Ru of the surface", "r²SCAN": 397.6, "RPBE": 397.7, "PBEsol": 397.86}, {"member": "bare Ta(110)", "note": "1s of N in NH, bonded to H, and to 4 Ta of the surface", "r²SCAN": 397.29, "RPBE": 397.38, "PBEsol": 397.53}], "agreement": {"margin": 0.1, "all methods": {"on_each_member's_sign": {"agree": 8, "disagree": 0}, "on_each_pair's_order": {"agree": 23, "disagree": 0, "too_close_to_tell": 5}}, "RPBE against r²SCAN": {"on_each_member's_sign": {"agree": 8, "disagree": 0}, "on_each_pair's_order": {"agree": 23, "disagree": 0, "too_close_to_tell": 5}, "mean_difference": 0.0912, "mean_absolute_difference_as_percent_of_the_mean_size": 0.0, "mean_absolute_difference_in_changes_between_members_as_percent_of_their_mean_size": 6.7}, "PBEsol against r²SCAN": {"on_each_member's_sign": {"agree": 8, "disagree": 0}, "on_each_pair's_order": {"agree": 24, "disagree": 0, "too_close_to_tell": 4}, "mean_difference": 0.254, "mean_absolute_difference_as_percent_of_the_mean_size": 0.1, "mean_absolute_difference_in_changes_between_members_as_percent_of_their_mean_size": 7.8}}}, {"quantity": "shift from the substrate's own line, of a surface atom that the species has changed, in eV", "methods_and_checks": ["Plane-wave PAW DFT in VASP 6.6.1, as the difference of total energies with and without a core hole, corrected on a surface for the hole's periodic images. Each functional takes the same structure, which r²SCAN+rVV10 in our DFT code relaxed, mostly from a learned potential's proposal. Each element's binding energies are tied to one measured line, so the functionals' agreement on their size shows little, and it's their changes between members that test them. The runs have a frozen core, and on our test molecules r²SCAN's 2p shifts of Al, Si, P and S were on average 6 to 7% larger than all-electron PySCF's, by up to 0.6 eV, and some metals' were off by as large a share or more. A small shift whose initial- and final-state parts nearly cancel can be off by a larger one. A member with unlike atoms of an element gives the sort that its note names. Unless the quantity names an element, that atom can be of another element from one member to the next, as the one that binds comes first. Outside metals each face has its own zero, its vacuum level, so a change of binding energy between faces includes that of their potentials, and spectra wouldn't show it as it stands. Members can differ in their site and coverage, and their own records have the known errors."], "members": [{"member": "bare Al(111)", "note": "2p3/2 of surface Al bonded to 9 Al, and to N of the species; its sort is unchecked against measurements", "r²SCAN": 0.26, "RPBE": 0.28, "PBEsol": 0.28}, {"member": "bare Cu(111)", "note": "2p3/2 of surface Cu bonded to 9 Cu, and to N of the species; its own record has a doubt", "r²SCAN": -0.25, "RPBE": -0.22, "PBEsol": -0.21}, {"member": "bare Ir(111)", "note": "4f7/2 of surface Ir bonded to 9 Ir, and to N of the species; its own record has a doubt", "r²SCAN": -0.19, "RPBE": -0.19, "PBEsol": -0.18}, {"member": "bare Mo(110)", "note": "3d5/2 of surface Mo bonded to 10 Mo, and to N of the species", "r²SCAN": 0.02, "RPBE": -0.02, "PBEsol": -0.02}, {"member": "bare Pt(111)", "note": "4f7/2 of surface Pt bonded to 9 Pt, and to N of the species; its own record has a doubt", "r²SCAN": 0.38, "RPBE": 0.31, "PBEsol": 0.29}, {"member": "bare Rh(111)", "note": "3d5/2 of surface Rh bonded to H and 9 Rh, and to N of the species", "r²SCAN": -0.03, "RPBE": -0.05, "PBEsol": -0.07}, {"member": "bare Ru(0001)", "note": "3d5/2 of surface Ru bonded to 9 Ru, and to N of the species", "r²SCAN": -0.08, "RPBE": -0.09, "PBEsol": -0.08}, {"member": "bare Ta(110)", "note": "4f7/2 of surface Ta bonded to 10 Ta, and to N of the species", "r²SCAN": 0.52, "RPBE": 0.47, "PBEsol": 0.46}], "agreement": {"margin": 0.1, "all methods": {"on_each_member's_sign": {"agree": 5, "disagree": 0, "too_close_to_tell": 3}, "on_each_pair's_order": {"agree": 22, "disagree": 0, "too_close_to_tell": 6}}, "RPBE against r²SCAN": {"on_each_member's_sign": {"agree": 5, "disagree": 0, "too_close_to_tell": 3}, "on_each_pair's_order": {"agree": 22, "disagree": 0, "too_close_to_tell": 6}, "mean_difference": -0.0175, "mean_absolute_difference_as_percent_of_the_mean_size": 13.9, "mean_absolute_difference_in_changes_between_members_as_percent_of_their_mean_size": 12.7}, "PBEsol against r²SCAN": {"on_each_member's_sign": {"agree": 5, "disagree": 0, "too_close_to_tell": 3}, "on_each_pair's_order": {"agree": 22, "disagree": 0, "too_close_to_tell": 6}, "mean_difference": -0.02, "mean_absolute_difference_as_percent_of_the_mean_size": 17.3, "mean_absolute_difference_in_changes_between_members_as_percent_of_their_mean_size": 16.1}}}]}